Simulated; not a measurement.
{"formula": "NbGa2Al", "space_group": "I4/mmm", "property": "relaxed structure and formation energy", "method": {"name": "r²SCAN", "program": "dft", "known_error": "On alloys and other crystals with few anions or none in our tests, it missed measured formation enthalpies by 0.05 eV per atom and volumes by 1.5% on average. Its competing phases and elements may have used any of our builds. Put on one zero, their energies agreed within 0.13 meV per atom in nine of ten, but about one magnetic run in fifty ended in another state."}, "notes": ["A learned potential took the relaxation's first steps, and DFT finished it. No distortion of lower symmetry was looked for, except any that an order of spins or orbitals brings, so the crystal may be unstable against one.", "The hull is built from a list of measured and predicted phases of these elements, in the same method. Most of those were relaxed by a learned potential and then loosely by DFT, which in a few left the potential's cell as it was.", "In our tests the cohesive energies of 22 transition metals missed by 0.4 eV per atom on average, and a compound carries its elements' errors in proportion.", "The states at the Fermi level are averaged over about 0.1 eV.", "The formation energy is relative to bcc Nb, α-Ga and fcc Al."], "values": {"formation_energy_eV_per_atom": -0.37, "energy_above_hull_meV_per_atom": 51, "cohesive_energy_eV_per_atom": 4.3, "band_gap_eV": 0.0, "states_at_fermi_level_per_eV_per_atom": 0.14, "unenhanced_sommerfeld_coefficient_mJ_per_K2_per_mol_of_atoms": 0.33, "density_g_per_cm3": 6.93, "volume_Å3_per_atom": 15.54, "magnetic_order": "none", "dimensions_of_bonding": 3, "is_polar": false, "nearest_neighbours_Å": {"Ga–Ga": 2.69, "Nb–Al": 2.69}, "neighbours": {"Nb": "4 Al at 2.69 Å and 8 Ga at 2.87 Å [cuboctahedron]", "Ga": "4 Ga at 2.69 Å, 4 Nb at 2.87 Å and 4 Al at 2.87 Å [cuboctahedron]", "Al": "4 Nb at 2.69 Å and 8 Ga at 2.87 Å [cuboctahedron]"}, "shortest_distances_of_other_pairs_Å": {"Nb–Nb": 3.8, "Al–Al": 3.8}, "lowest_mixture_of_other_formulas": [{"formula": "NbGa3", "space_group": "I4/mmm", "share_of_atoms": 0.5, "formation_energy_eV_per_atom": -0.348, "structure_is_from": "the Materials Project"}, {"formula": "NbGaAl2", "space_group": "I4/mmm", "share_of_atoms": 0.5, "formation_energy_eV_per_atom": -0.462, "structure_is_from": "Alexandria"}], "energy_above_that_mixture_meV_per_atom": 35}, "structure": {"cell": {"a": 3.804, "c": 8.594}, "sites": [["Nb", "2a", 0, 0, 0], ["Ga", "4d", 0, 0.5, 0.25], ["Al", "2b", 0, 0, 0.5]], "relaxed_in": "r²SCAN", "before_relaxation": {"source": "a calculated one, made by putting other elements into a structure from the Materials Project or the Crystallography Open Database and relaxing it with the learned potential PET-OMat", "space_group": "I4/mmm", "cell": {"a": 3.843, "c": 8.663}, "sites": [["Nb", "2a", 0, 0, 0], ["Ga", "4d", 0, 0.5, 0.25], ["Al", "2b", 0, 0, 0.5]]}}, "notes_on_the_results": {"notes": ["The crystal lies 51 meV per atom above another structure of this formula, one from Alexandria in space group I-4m2. That structure has a formation energy of −0.421 eV per atom and 15.7 Å³ per atom, and is listed with 4 atoms in its primitive cell. On its own mesh of k-points, that structure's gap is zero in r²SCAN.", "No moments survive from a start with parallel spins.", "It has no gap, as the valence and conduction bands overlap, by at least 0.23 eV."]}, "run_times": {"relaxation_and_ground_state": ["The learned potential PET-MAD, first guess at the structure, which DFT may not use (4 atoms): 18 s on 4 vCPUs (Intel Xeon).", "r²SCAN single point, 3 runs (4 atoms): from 3 s (512 k-points, light settings) to 7 s (512 k-points, spin-polarised, light settings) on 4 vCPUs, summing to 14 s.", "r²SCAN relaxation, 2 runs (4 atoms, 5 steps): 11 s (600 k-points) and 20 s (3,888 k-points) on 4 vCPUs.", "r²SCAN single point with band energies, 4 runs (4 atoms, 800 k-points): from 6 s (bands at 59 k-points) to 15 s (bands at 970 k-points) on 4 vCPUs (Intel Xeon), summing to 38 s.", "Together these used 6.7 vCPU-minutes."]}}